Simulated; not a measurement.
{"formula": "SrLaMnTaO6", "space_group": "Pc", "property": "infrared spectrum", "method": {"name": "r²SCAN+U (U = 1.7 eV on Mn), from the harmonic vibrations at Γ and the Born charges, with those charges from Berry phases, and with the electronic permittivity in HSE06", "program": "dft", "known_error": "In our tests of r²SCAN on 200 measured infrared and Raman lines of 41 crystals, half of the frequencies were within 1.6% and nine in ten within 7%, soft ones worst, but no intensity was compared with a measurement; none of those tests was on a magnet."}, "notes": ["In our tests HSE06's electronic permittivity was 5% below the measured one in MnO, and 7 to 25% below PBEsol+U's in four oxides.", "By symmetry, the optical modes are 28A′ + 29A″, seen in both Raman and infrared spectra.", "Only a few kinds of bond are examined in naming a mode's motion, so it may also stretch others.", "The magnetic order has less symmetry than the atoms, and the modes are averaged over its domains, so any splitting that it causes is left out.", "The lines are at their harmonic, transverse frequencies. Stability away from Γ wasn't calculated. Intensities are areas, averaged over directions and for a mole of the formula as it's written. A relative one has the largest as 100. Brackets give the direction of the field that is absorbed. Only the main shares of the kinetic energy are given.", "The values leave out spin–orbit coupling.", "The remaining notes are on the crystal's structure and ground state.", "In our tests on oxides of divalent Mn or Ni, the gap in r²SCAN with a U was mostly too narrow, by up to 1.8 eV.", "r²SCAN+U can choose the wrong magnetic order, or give one to a crystal that really has none."], "caution": "Some of these results are doubtful; see the notes after them.", "values": {"infrared_active_lines": 57, "strongest_line_cm-1": 317, "its_intensity_km_per_mol": 967, "total_intensity_km_per_mol": 10138, "highest_polar_longitudinal_frequency_cm-1": 759, "lines": [{"frequency_cm-1": 76, "symmetry": "A″ (∥ b)", "relative_intensity": 0, "raman_active": true, "kinetic_energy": "Ta 40%, La 31%, Sr 18%"}, {"frequency_cm-1": 85, "symmetry": "A′ (⊥ b)", "relative_intensity": 0, "raman_active": true, "kinetic_energy": "La 53%, Ta 34%"}, {"frequency_cm-1": 95, "symmetry": "A″ (∥ b)", "relative_intensity": 0, "raman_active": true, "kinetic_energy": "La 65%, Sr 23%"}, {"frequency_cm-1": 103, "symmetry": "A′ (⊥ b)", "relative_intensity": 5, "raman_active": true, "kinetic_energy": "Sr 52%, La 26%"}, {"frequency_cm-1": 113, "symmetry": "A′ (⊥ b)", "relative_intensity": 14, "raman_active": true, "kinetic_energy": "La 44%, O 42%"}, {"frequency_cm-1": 115, "symmetry": "A″ (∥ b)", "relative_intensity": 2, "raman_active": true, "kinetic_energy": "Sr 69%, La 21%"}, {"frequency_cm-1": 122, "symmetry": "A′ (⊥ b)", "relative_intensity": 12, "raman_active": true, "kinetic_energy": "Sr 32%, O 20%, Mn 17%"}, {"frequency_cm-1": 128, "symmetry": "A″ (∥ b)", "relative_intensity": 1, "raman_active": true, "kinetic_energy": "Ta 53%, Mn 23%"}, {"frequency_cm-1": 129, "symmetry": "A′ (⊥ b)", "relative_intensity": 7, "raman_active": true, "kinetic_energy": "La 49%, Mn 17%, Ta 17%"}, {"frequency_cm-1": 134, "symmetry": "A″ (∥ b)", "relative_intensity": 4, "raman_active": true, "kinetic_energy": "Ta 38%, Mn 26%, O 16%"}, {"frequency_cm-1": 139, "symmetry": "A′ (⊥ b)", "relative_intensity": 22, "raman_active": true, "kinetic_energy": "Sr 72%, O 16%"}, {"frequency_cm-1": 142, "symmetry": "A″ (∥ b)", "relative_intensity": 10, "raman_active": true, "kinetic_energy": "La 64%, Sr 21%"}, {"frequency_cm-1": 151, "symmetry": "A′ (⊥ b)", "relative_intensity": 26, "raman_active": true, "kinetic_energy": "Sr 36%, O 22%, Ta 18%"}, {"frequency_cm-1": 152, "symmetry": "A″ (∥ b)", "relative_intensity": 18, "raman_active": true, "kinetic_energy": "Sr 33%, La 29%, O 18%"}, {"frequency_cm-1": 160, "symmetry": "A″ (∥ b)", "relative_intensity": 0, "raman_active": true, "kinetic_energy": "Sr 47%, O 24%, La 17%"}, {"frequency_cm-1": 165, "symmetry": "A″ (∥ b)", "relative_intensity": 3, "raman_active": true, "kinetic_energy": "O 76%, Sr 20%"}, {"frequency_cm-1": 180, "symmetry": "A″ (∥ b)", "relative_intensity": 16, "raman_active": true, "kinetic_energy": "O 43%, Mn 43%"}, {"frequency_cm-1": 185, "symmetry": "A′ (⊥ b)", "relative_intensity": 3, "raman_active": true, "kinetic_energy": "O 47%, Sr 27%, La 21%"}, {"frequency_cm-1": 194, "symmetry": "A″ (∥ b)", "relative_intensity": 24, "raman_active": true, "kinetic_energy": "O 70%, Mn 21%"}, {"frequency_cm-1": 200, "symmetry": "A′ (⊥ b)", "relative_intensity": 79, "raman_active": true, "kinetic_energy": "Mn 67%, O 28%"}, {"frequency_cm-1": 203, "symmetry": "A″ (∥ b)", "relative_intensity": 4, "raman_active": true, "kinetic_energy": "O 54%, Mn 36%"}, {"frequency_cm-1": 203, "symmetry": "A′ (⊥ b)", "relative_intensity": 8, "raman_active": true, "kinetic_energy": "Mn 55%, O 18%, Ta 16%"}, {"frequency_cm-1": 209, "symmetry": "A′ (⊥ b)", "relative_intensity": 68, "raman_active": true, "kinetic_energy": "Mn 61%, O 31%"}, {"frequency_cm-1": 217, "symmetry": "A″ (∥ b)", "relative_intensity": 35, "raman_active": true, "kinetic_energy": "Mn 76%, O 19%"}, {"frequency_cm-1": 230, "symmetry": "A′ (⊥ b)", "relative_intensity": 4, "raman_active": true, "kinetic_energy": "O 88%"}, {"frequency_cm-1": 242, "symmetry": "A″ (∥ b)", "relative_intensity": 0, "raman_active": true, "kinetic_energy": "O 62%"}, {"frequency_cm-1": 253, "symmetry": "A′ (⊥ b)", "relative_intensity": 30, "raman_active": true, "kinetic_energy": "O 57%, Ta 28%"}, {"frequency_cm-1": 258, "symmetry": "A″ (∥ b)", "relative_intensity": 8, "raman_active": true, "kinetic_energy": "O 70%"}, {"frequency_cm-1": 262, "symmetry": "A′ (⊥ b)", "relative_intensity": 4, "raman_active": true, "kinetic_energy": "O 73%, Ta 17%"}, {"frequency_cm-1": 263, "symmetry": "A″ (∥ b)", "relative_intensity": 35, "raman_active": true, "kinetic_energy": "O 77%"}, {"frequency_cm-1": 281, "symmetry": "A″ (∥ b)", "relative_intensity": 47, "raman_active": true, "kinetic_energy": "O 73%, Ta 17%"}, {"frequency_cm-1": 285, "symmetry": "A′ (⊥ b)", "relative_intensity": 5, "raman_active": true, "kinetic_energy": "O 95%"}, {"frequency_cm-1": 286, "symmetry": "A′ (⊥ b)", "relative_intensity": 65, "raman_active": true, "kinetic_energy": "O 57%, Ta 21%, Mn 17%"}, {"frequency_cm-1": 299, "symmetry": "A″ (∥ b)", "relative_intensity": 31, "raman_active": true, "kinetic_energy": "O 84%"}, {"frequency_cm-1": 313, "symmetry": "A′ (⊥ b)", "relative_intensity": 85, "raman_active": true, "kinetic_energy": "O 82%"}, {"frequency_cm-1": 317, "symmetry": "A′ (⊥ b)", "relative_intensity": 100, "raman_active": true, "kinetic_energy": "O 84%"}, {"frequency_cm-1": 357, "symmetry": "A′ (⊥ b)", "relative_intensity": 3, "raman_active": true, "kinetic_energy": "O 97%"}, {"frequency_cm-1": 364, "symmetry": "A″ (∥ b)", "relative_intensity": 14, "raman_active": true, "kinetic_energy": "O 83%"}, {"frequency_cm-1": 385, "symmetry": "A″ (∥ b)", "relative_intensity": 0, "raman_active": true, "kinetic_energy": "O 98%"}, {"frequency_cm-1": 399, "symmetry": "A′ (⊥ b)", "relative_intensity": 0, "raman_active": true, "kinetic_energy": "O 93%"}, {"frequency_cm-1": 417, "symmetry": "A″ (∥ b)", "relative_intensity": 3, "raman_active": true, "kinetic_energy": "O 99%"}, {"frequency_cm-1": 419, "symmetry": "A′ (⊥ b)", "relative_intensity": 1, "raman_active": true, "kinetic_energy": "O 100%"}, {"frequency_cm-1": 424, "symmetry": "A′ (⊥ b)", "relative_intensity": 2, "raman_active": true, "kinetic_energy": "O 100%"}, {"frequency_cm-1": 433, "symmetry": "A″ (∥ b)", "relative_intensity": 2, "raman_active": true, "kinetic_energy": "O 93%"}, {"frequency_cm-1": 473, "symmetry": "A″ (∥ b)", "relative_intensity": 0, "raman_active": true, "kinetic_energy": "O 99%"}, {"frequency_cm-1": 509, "symmetry": "A′ (⊥ b)", "relative_intensity": 5, "raman_active": true, "kinetic_energy": "O 97%", "motion": "stretches Ta–O"}, {"frequency_cm-1": 518, "symmetry": "A″ (∥ b)", "relative_intensity": 76, "raman_active": true, "kinetic_energy": "O 98%", "motion": "stretches Ta–O"}, {"frequency_cm-1": 522, "symmetry": "A′ (⊥ b)", "relative_intensity": 35, "raman_active": true, "kinetic_energy": "O 99%", "motion": "stretches Ta–O"}, {"frequency_cm-1": 526, "symmetry": "A″ (∥ b)", "relative_intensity": 2, "raman_active": true, "kinetic_energy": "O 97%", "motion": "stretches Ta–O"}, {"frequency_cm-1": 533, "symmetry": "A′ (⊥ b)", "relative_intensity": 19, "raman_active": true, "kinetic_energy": "O 99%", "motion": "stretches Ta–O"}, {"frequency_cm-1": 542, "symmetry": "A″ (∥ b)", "relative_intensity": 4, "raman_active": true, "kinetic_energy": "O 97%", "motion": "stretches Ta–O"}, {"frequency_cm-1": 545, "symmetry": "A′ (⊥ b)", "relative_intensity": 51, "raman_active": true, "kinetic_energy": "O 98%", "motion": "stretches Ta–O"}, {"frequency_cm-1": 548, "symmetry": "A′ (⊥ b)", "relative_intensity": 47, "raman_active": true, "kinetic_energy": "O 98%", "motion": "stretches Ta–O"}, {"frequency_cm-1": 550, "symmetry": "A″ (∥ b)", "relative_intensity": 5, "raman_active": true, "kinetic_energy": "O 95%", "motion": "stretches Ta–O"}, {"frequency_cm-1": 662, "symmetry": "A″ (∥ b)", "relative_intensity": 0, "raman_active": true, "kinetic_energy": "O 99%", "motion": "stretches Ta–O"}, {"frequency_cm-1": 745, "symmetry": "A″ (∥ b)", "relative_intensity": 0, "raman_active": true, "kinetic_energy": "O 100%", "motion": "stretches Ta–O"}, {"frequency_cm-1": 758, "symmetry": "A′ (⊥ b)", "relative_intensity": 0, "raman_active": true, "kinetic_energy": "O 100%", "motion": "stretches Ta–O"}]}, "structure": {"cell": {"a": 5.681, "b": 5.791, "c": 9.863, "beta": 125.13}, "sites": [["Sr", "2a", 0, 0.2137, 0], ["La", "2a", 0.4795, 0.2973, 0.4973], ["Mn", "2a", 0.2414, 0.2455, 0.7498], ["Ta", "2a", 0.7424, 0.2467, 0.2502], ["O", "2a", 0.0751, 0.0564, 0.2978], ["O", "2a", 0.4303, 0.4508, 0.2131], ["O", "2a", 0.5089, 0.038, 0.7021], ["O", "2a", 0.5799, 0.2793, 0.0124], ["O", "2a", 0.8865, 0.2251, 0.4894], ["O", "2a", 0.9933, 0.48, 0.7975]], "relaxed_in": "r²SCAN+U (U = 1.7 eV on Mn)", "starting_structure": "a calculated one from the Materials Project"}, "ground_state": {"method": "r²SCAN+U", "program": "dft", "energy_above_hull_meV_per_atom": 0, "magnetic_order": "antiferromagnetic"}, "notes_on_the_results": {"notes": ["The second strongest line, at 313 cm⁻¹, is 85% as strong as the strongest, so a small error could make them change places.", "The Born charges, as means over directions and each element's atoms, are 2.52 for Sr, 4.24 for La, 2.70 for Mn, 6.36 for Ta and −2.64 for O. A line's dipole needn't follow from the mean Born charges, since their principal values run from −4.13 to −1.66 for O."]}, "run_times": {"this_property": ["r²SCAN+U finite-difference Γ-point phonons with their ground state (40 atoms, 16 k-points, spin-polarised): 40 min on 16 vCPUs (AMD EPYC).", "r²SCAN+U single point with Berry-phase polarisation, 121 runs (40 atoms, 36 k-points, spin-polarised): 28 s to 2.9 min each on 16 vCPUs, summing to 2.0 h.", "HSE06 single point (40 atoms, 9 k-points, spin-polarised): 2.8 min on 16 vCPUs (Intel Xeon).", "HSE06 DFPT permittivity and Born charges with their ground state (40 atoms, 9 k-points, further k-points of its own for the field's response, spin-polarised): 11 min on 32 vCPUs (AMD EPYC).", "Together these used 49 vCPU-hours."]}}